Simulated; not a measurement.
{"title": "Electromigration: the electrons' wind on dissolved Si as it jumps into a vacancy of Nb", "method": "Plane-wave PAW DFT, at 570 eV with a Fermi–Dirac smearing of 0.1 eV and no spin–orbit coupling, in a cell of 64 sites at the cold lattice. r²SCAN relaxed this named jump's ends, from shaken starts, and its path, by a nudged elastic band of five images, and searched its start and top for lower electronic states. Other routes through the crystal weren't searched here. On a spline through that band, and with no further relaxation, 11 images (half of them by symmetry) gave self-consistent Hamiltonians on 5×5×5 k-points, which the program projected on s, p and d orbitals on 2×2×2. The highest energy is that of a parabola through the top three. The wind is from our own script, and not from that program. It sets each Hamiltonian into the infinite crystal, solves for the scattered waves at the Fermi level (broadened by 0.06 eV) to all orders, fills them as a current would with one relaxation time for all, and sums their work on the atom and its yielding neighbours. Between images it interpolates the Hamiltonians by a cubic, and takes more points of that wherever the force peaks. PBEsol, RPBE and LAK take the same path, scaled to each one's own volume of the crystal, and start from the same spin state. This is a jump in the bulk, whereas atoms in a thin line mostly move along its boundaries and faces. LAK's energies aren't given.", "our tests": "From cells of 64 sites to ones of 108 or 125, r²SCAN's K changed by 1 to 11% for the own atoms of Al, Cu and Mo, by 9 µΩ·cm (over half of a value near zero) for Rh's, and by 40% for Ni in NiAl. From about 100 sites to twice as many, it changed by 7% for that jump and by 4% for one of Al in CuAl2. Twice as many images changed it by 2% or less for Mn in Cu and Nb in Al3Nb, by 3 and 12 µΩ·cm (17% and nearly all, of values near zero) for Ir in IrAl and Rh in RhSi, and by 6 to 48% for Co in Cu, Rh, Ir, W and Co2Si, whose electronic state seems to switch on the way. A band of 11 images changed it by at most 5% in five crooked jumps, and twice the broadening raised Mo's by 11%. On unrelaxed jumps in PBEsol, a rough second route through the program's own linear response gave the force at the top within about 15% in Cu and Al and 35% in Mo. The single relaxation time is untested, and matters most where electrons and holes nearly cancel.", "lab check": "This method missed its lab check. Against 14 firmly measured effective charges times resistivities, nearly all in noble or simple metals, the main method had the wrong sign in 1 (sodium, whose cold cell distorted), and erred by a factor of 1.7 on average, with a wrong sign counted as tenfold. Against 14 less certain ones it had the wrong sign in 4, and the factor was 3.3. In transition metals its sign was wrong in 3 of 4. Most measurements include the direct force, and laboratories differ severalfold. We found none for Ru, Mo, Rh, Ir, W or a compound.", "host": {"formula": "Nb", "structure": "bcc", "space group": "Im-3m (229)", "a, b and c in r²SCAN, Å": [3.304, 3.304, 3.304]}, "jump": {"sites": "from the Nb site to another", "length, Å": 2.86, "in units of a, b and c": [0.5, 0.5, 0.5]}, "result": {"about": "K is the current's work over the whole jump, divided by the jump's length, the charge e and the current density. It's negative where the atom is pushed along the electrons' flow, towards the anode, and K over the metal's resistivity is the wind's part of this jump's effective charge Z*. The field's direct force isn't in it. An element's measured Z* combines all the jumps that carry it through the crystal, and a solute's also has the flow of vacancies around it.", "the wind's coefficient K, in µΩ·cm, for a current along the jump": {"r²SCAN": 70, "PBEsol": 70, "RPBE": 73, "LAK": 73}, "K with the Fermi level 0.05 eV lower and higher, in r²SCAN": [64, 75], "direction": "As calculated, with the current along the jump, the wind pushes it against the electrons' flow in each method, and their range is 4% of their mean. K's real sign may be the opposite, since this method often had the wrong sign against the few, uncertain measurements in transition metals.", "the size of its mean force at 10 MA/cm², in r²SCAN, eV/µm": 0.07, "the highest energy over the start, with no current, eV": {"r²SCAN": 0.85, "PBEsol": 0.76, "RPBE": 0.66}, "rates": {"about": "The common logarithm of (kT/h) exp(−E/kT), per second, for this jump once the vacancy is there, with the highest energy as E. The prefactor is assumed, so it may be a power of ten or two off. In our tests, larger cells changed such barriers by up to 7%, or by up to about 2.5 powers of ten at 105 °C.", "105 °C": {"r²SCAN": 1.6, "PBEsol": 2.8, "RPBE": 4.1}, "400 °C": {"r²SCAN": 6.8, "PBEsol": 7.5, "RPBE": 8.2}}}, "along the path, in r²SCAN": {"the atom's progress along the jump at each image, Å": [-0.01, 0.26, 0.55, 0.84, 1.14, 1.43, 1.73, 2.02, 2.32, 2.6, 2.87], "energy at each image, eV": [0.0, 0.09, 0.3, 0.56, 0.77, 0.85, 0.77, 0.56, 0.3, 0.09, 0.0], "K in each stretch between images, µΩ·cm": [193, 139, 61, 1, -34, -34, 1, 61, 139, 193], "its nearest atoms in r²SCAN, Å": {"at the start": ["3 Nb at 2.81", "2 Nb at 2.85", "1 Nb at 2.86", "1 Nb at 2.88", "1 Nb at 3.11", "2 Nb at 3.12", "3 Nb at 3.27"], "at the top": ["6 Nb at 2.72"]}, "the whole defect's resistivity, µΩ·cm per at.%": {"by our script, with Ziman's formula, along the jump": {"at the start": 9.62, "at the middle image": 8.03}, "at the start, as a mean over directions": {"by that formula": 9.8, "by the program's own solver, in r²SCAN": 9.64}}}, "series": ["The electrons' wind on dissolved Si in conductors for wiring", "The electrons' wind on atoms that jump 2.86 Å into a vacancy of Nb"], "structures, in r²SCAN": {"crystal": {"primitive vectors, Å": [[-1.6522, 1.6522, 1.6522], [1.6522, -1.6522, 1.6522], [1.6522, 1.6522, -1.6522]], "atoms, Å": ["Nb 0 0 0"], "supercell, in primitive vectors": [[4, 0, 0], [0, 4, 0], [0, 0, 4]]}, "the jump's two sites, Å": [[0.0, 0.0, 0.0], [1.6522, 1.6522, 1.6522]], "the atom and its nearest at the start, from its first site": ["Si -0.004 -0.004 -0.004", "Nb -1.621 -1.622 1.624", "Nb 1.623 -1.622 -1.625", "Nb -1.626 1.621 -1.626", "Nb 1.615 1.617 -1.702", "Nb -1.703 1.616 1.621", "Nb 1.62 -1.699 1.621", "Nb -1.665 -1.665 -1.663", "Nb 3.104 0.121 0.123", "Nb 0.115 3.107 0.119", "Nb 0.116 0.115 3.114", "Nb -3.274 -0.018 -0.019", "Nb -0.015 -3.274 -0.017", "Nb -0.018 -0.018 -3.279", "Nb 3.264 3.264 0.024", "Nb 0.025 3.265 3.265"], "the atom and its nearest at the top, from its first site": ["Si 0.826 0.826 0.826", "Nb 1.625 -1.647 1.624", "Nb -1.65 1.623 1.62", "Nb 0.027 3.299 0.028", "Nb 3.302 0.029 0.032", "Nb 1.621 1.62 -1.653", "Nb 0.031 0.032 3.305", "Nb -1.579 -1.579 1.581", "Nb 3.231 3.232 0.071", "Nb 0.069 3.232 3.232", "Nb 1.583 -1.58 -1.58", "Nb -1.582 1.582 -1.582", "Nb 3.234 0.07 3.234", "Nb -1.592 -1.591 -1.586", "Nb 3.244 3.243 3.238", "Nb -3.345 0.014 0.013", "Nb 4.997 1.638 1.639", "Nb 1.636 4.998 1.638", "Nb 0.017 -3.345 0.014", "Nb 1.642 1.641 4.999", "Nb 0.01 0.011 -3.347"]}, "run_times": ["r²SCAN relaxation of the perfect crystal (1 atoms): 4 s on 8 vCPUs (AMD EPYC).", "r²SCAN relaxations and nudged elastic band in the DFT code (63 atoms): 2,726 s on 16 vCPUs (AMD EPYC).", "r²SCAN single points along a jump, with their models in local orbitals, in the DFT code (63 atoms): 1,217 s on 16 vCPUs (Intel Xeon).", "PBEsol stresses of the perfect crystal, for its volume, in the DFT code (1 atoms): 7 s on 8 vCPUs (AMD EPYC).", "PBEsol single points along a jump, with their models in local orbitals, in the DFT code (63 atoms): 831 s on 16 vCPUs (AMD EPYC).", "RPBE stresses of the perfect crystal, for its volume, in the DFT code (1 atoms): 7 s on 8 vCPUs (AMD EPYC).", "RPBE single points along a jump, with their models in local orbitals, in the DFT code (63 atoms): 587 s on 16 vCPUs (AMD EPYC).", "LAK stresses of the perfect crystal, for its volume, in the DFT code (1 atoms): 10 s on 8 vCPUs (AMD EPYC).", "LAK single points along a jump, with their models in local orbitals, in the DFT code (63 atoms): 1,958 s on 16 vCPUs (Intel Xeon).", "r²SCAN residual resistivity in the DFT code (63 atoms): 477 s on 16 vCPUs (Intel Xeon)."]}